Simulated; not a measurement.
{"formula": "Ti2PdCu", "space_group": "P4/mmm", "property": "relaxed structure and formation energy", "method": {"name": "r²SCAN", "program": "dft", "known_error": "On alloys and other crystals with few anions or none in our tests, it missed measured formation enthalpies by 0.05 eV per atom and volumes by 1.5% on average. Its competing phases and elements may have used any of our builds. Put on one zero, their energies agreed within 0.13 meV per atom in nine of ten, but about one magnetic run in fifty ended in another state."}, "notes": ["A learned potential took the relaxation's first steps, and DFT finished it. No distortion of lower symmetry was looked for, except any that an order of spins or orbitals brings, so the crystal may be unstable against one.", "The hull is built from a list of measured and predicted phases of these elements, in the same method. Most of those were relaxed by a learned potential and then loosely by DFT, which in a few left the potential's cell as it was.", "In our tests the cohesive energies of 22 transition metals missed by 0.4 eV per atom on average, and a compound carries its elements' errors in proportion.", "The states at the Fermi level are averaged over about 0.1 eV.", "The formation energy is relative to ω-Ti (lower in r²SCAN than its usual form), fcc Pd (ferromagnetic in r²SCAN, unlike the real metal; the moments lower that metal by about 10 meV per Pd atom) and fcc Cu.", "Our list of phases has no other structure of this formula, so none was compared.", "r²SCAN can give a metal moments that are too large, or that the real one lacks, and can choose the wrong order."], "values": {"formation_energy_eV_per_atom": -0.305, "energy_above_hull_meV_per_atom": 72, "cohesive_energy_eV_per_atom": 4.65, "band_gap_eV": 0.0, "states_at_fermi_level_per_eV_per_atom": 0.78, "unenhanced_sommerfeld_coefficient_mJ_per_K2_per_mol_of_atoms": 1.84, "density_g_per_cm3": 7.46, "volume_Å3_per_atom": 14.79, "magnetic_order": "antiferromagnetic", "kind_of_order_is_decided_in_this_method": true, "net_moment_μB_per_formula_unit": 0.0, "dimensions_of_bonding": 3, "is_polar": false, "nearest_neighbours_Å": {"Ti–Cu": 2.75, "Ti–Pd": 2.75}, "neighbours": {"Ti": "4 Pd at 2.75 Å, 4 Cu at 2.75 Å and 4 Ti at 2.76 Å [cuboctahedron]", "Pd": "8 Ti at 2.75 Å and 4 Cu at 2.76 Å [cuboctahedron]", "Cu": "8 Ti at 2.75 Å and 4 Pd at 2.76 Å [cuboctahedron]"}, "shortest_distances_of_other_pairs_Å": {"Pd–Pd": 3.89, "Cu–Cu": 3.89}, "lowest_mixture_of_other_formulas": [{"formula": "Ti2Pd", "space_group": "I4/mmm", "share_of_atoms": 0.375, "formation_energy_eV_per_atom": -0.453, "structure_is_from": "the Materials Project"}, {"formula": "TiPdCu", "space_group": "Pnma", "share_of_atoms": 0.375, "formation_energy_eV_per_atom": -0.456, "structure_is_by_analogy": true}, {"formula": "TiCu", "space_group": "P4/nmm", "share_of_atoms": 0.25, "formation_energy_eV_per_atom": -0.143, "structure_is_from": "the Materials Project"}], "energy_above_that_mixture_meV_per_atom": 72}, "structure": {"cell": {"a": 3.903, "c": 3.885}, "sites": [["Ti", "2e", 0, 0.5, 0.5], ["Pd", "1a", 0, 0, 0], ["Cu", "1c", 0.5, 0.5, 0]], "relaxed_in": "r²SCAN", "before_relaxation": {"source": "a calculated one from the Alexandria database", "space_group": "P4/mmm", "cell": {"a": 3.884, "c": 3.968}, "sites": [["Ti", "2e", 0, 0.5, 0.5], ["Pd", "1a", 0, 0, 0], ["Cu", "1c", 0.5, 0.5, 0]]}}, "run_times": {"relaxation_and_ground_state": ["The learned potential PET-MAD, first guess at the structure, which DFT may not use (4 atoms): 10 s on 4 vCPUs (AMD EPYC).", "r²SCAN single point, 14 runs: from 4 s (4 atoms, 588 k-points, light settings) to 39 s (16 atoms, 192 k-points, spin-polarised, light settings) on 4 vCPUs, summing to 3.0 min.", "r²SCAN single point, 4 runs (spin-polarised): from 18 s (8 atoms, 1,728 k-points) to 56 s (16 atoms, 864 k-points) on 16 vCPUs, summing to 2.7 min.", "r²SCAN relaxation (4 atoms, 640 k-points, spin-polarised, 5 steps): 13 s on 4 vCPUs (Intel Xeon).", "r²SCAN relaxation, 3 runs (spin-polarised): from 16 s (4 atoms, 3,528 k-points, 5 steps) to 25 s (16 atoms, 180 k-points, 6 steps) on 16 vCPUs, summing to 65 s.", "r²SCAN single point, 2 runs (spin-polarised, light settings): 24 s (4 atoms, 588 k-points) and 33 s (8 atoms, 294 k-points) on 4 vCPUs.", "r²SCAN single point with band energies (8 atoms, 1,728 k-points, bands at 175 k-points, spin-polarised): 55 s on 16 vCPUs (Intel Xeon).", "Together these used 93 vCPU-minutes."]}}